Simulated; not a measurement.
{"material": "amorphous Zr₀.₉Hf₀.₁O₂ on 4H-SiC", "family": "amorphous insulators on GaN and silicon carbide", "design": {"channel": "4H-SiC", "host": "Zr", "guest": "Hf", "share": 0.1, "nitrogen": 0}, "what": "one cell of amorphous Zr₀.₉Hf₀.₁O₂", "formula": "Hf3Zr30O66", "method": "Quenched from the melt with the learned potential PET-MAD, which also gave the vibrations, and relaxed with its cell in r²SCAN (our DFT code). The gap with vibrations is from one snapshot, so its difference from the gap at rest is noisy. A gap is at Γ. It passes over one filled level for every 20 anions, and up to as many empty ones that are spread over fewer than ten atoms. The optical permittivity is from r²SCAN in VASP.", "check_against_measurements": {"summary": "Barriers for holes were compared with 18 photoemission values from three groups, mostly of simple oxides on GaN. A change of insulator within one group's values was 0.63 eV off, against 1.03 eV for predicting no change, but among the metal oxides alone it was hardly better than predicting no change. Barriers for electrons failed the same check (1.6 eV off, no better than no change), and oxynitrides, the interface's own dipole and the other properties are unchecked.", "properties": {"barrier for holes": {"bar": "missed, with an error in a change of 0.63 eV, where 0.5 was allowed and predicting no change gives 1.03", "least_change_taken_as_resolved": "0.65 eV"}}, "failed": {"barrier for electrons": "an error in a change of 1.63 eV, against a bar of 0.50 and 1.60 for predicting no change"}}, "known_limit": "Against 12 measured cases on GaN and SiC, ten of this method's conduction edges were within about 0.8 eV, as often high as low. MgO's was about 3 eV too low, and that of an oxide of Al and Ti 1.5 eV too high. So a change in the barrier for electrons between insulators was no better than predicting none.", "caveats": ["By our own rule, a cell is partly crystallised if its cations' strongest Bragg peak is over half a perfect crystal's. Glassy ones have 0.15 to 0.4 of it, and some lie between.", "The hybrid's gaps of these glasses can miss those of real films by about 2 eV either way. Silica's is 9.9 eV against a measured 8.9 (Afanas'ev and Stesmans, 2000), and MgO's barriers on GaN are 2.3 eV for holes and 0.1 for electrons, against a measured 1.2 and 2.8 (Supardan and colleagues, 2019)."], "quench_ps": 13.8, "partly_crystallised": true, "density_g_cm3": 5.65, "optical_permittivity_zz": 4.495, "gap_ev": {"r2scan": 4.349, "hse06": 5.463, "dielectric_dependent_pbe0": 5.964, "dielectric_dependent_pbe0_with_vibrations": 5.889}, "cations": {"Hf": {"anions_around": 5.667, "median_bond_angstrom": 2.043}, "Zr": {"anions_around": 6.833, "median_bond_angstrom": 2.145}}, "largest_force_left_ev_angstrom": 0.04, "structure_from_learned_potential": {"lattice_angstrom": [[10.842, 0.0, 0.0], [0.0, 10.842, 0.0], [0.0, 0.0, 10.842]], "sites_fractional": [["O", 0.52, 0.4583, 0.8843], ["Zr", 0.2058, 0.9162, 0.1373], ["O", 0.716, 0.1574, 0.4324], ["O", 0.8368, 0.6907, 0.2781], ["Zr", 0.2451, 0.6223, 0.3063], ["Zr", 0.9061, 0.3801, 0.9177], ["O", 0.9125, 0.3952, 0.5503], ["Zr", 0.1118, 0.3528, 0.1721], ["O", 0.8011, 0.224, 0.985], ["O", 0.8785, 0.0032, 0.919], ["Zr", 0.1308, 0.7694, 0.6138], ["O", 0.5706, 0.6457, 0.3117], ["O", 0.3552, 0.494, 0.3945], ["O", 0.2755, 0.2984, 0.0799], ["O", 0.553, 0.2423, 0.9767], ["Zr", 0.0396, 0.9703, 0.8217], ["Zr", 0.3625, 0.461, 0.0196], ["Zr", 0.5761, 0.1584, 0.5555], ["O", 0.88, 0.2692, 0.7609], ["Zr", 0.3415, 0.7363, 0.8572], ["O", 0.8923, 0.7198, 0.5123], ["O", 0.7256, 0.7759, 0.836], ["O", 0.4198, 0.9055, 0.8034], ["Hf", 0.702, 0.0363, 0.2905], ["O", 0.9165, 0.7598, 0.0152], ["O", 0.4379, 0.1258, 0.4172], ["O", 0.2033, 0.1294, 0.5424], ["O", 0.0535, 0.1716, 0.2156], ["O", 0.0742, 0.6869, 0.2116], ["O", 0.0404, 0.2534, 0.0026], ["O", 0.2687, 0.807, 0.013], ["O", 0.8033, 0.9727, 0.1472], ["Zr", 0.9885, 0.7905, 0.3446], ["O", 0.5857, 0.1305, 0.1749], ["O", 0.0113, 0.481, 0.0438], ["O", 0.9406, 0.0655, 0.6892], ["O", 0.7959, 0.5249, 0.7944], ["O", 0.8139, 0.9093, 0.3935], ["O", 0.047, 0.6005, 0.6639], ["Zr", 0.1923, 0.4957, 0.7431], ["Zr", 0.0371, 0.2492, 0.6452], ["Zr", 0.3159, 0.0265, 0.6846], ["Hf", 0.5463, 0.4644, 0.355], ["O", 0.1955, 0.8826, 0.7678], ["O", 0.3016, 0.352, 0.8539], ["O", 0.6354, 0.2382, 0.7205], ["Zr", 0.649, 0.5975, 0.897], ["O", 0.7063, 0.3869, 0.2979], ["Zr", 0.591, 0.8708, 0.7368], ["Zr", 0.4766, 0.288, 0.8099], ["O", 0.1372, 0.6977, 0.4375], ["O", 0.0492, 0.3959, 0.7907], ["O", 0.7658, 0.4625, 0.0337], ["O", 0.2397, 0.5045, 0.1663], ["O", 0.6382, 0.004, 0.8841], ["O", 0.3245, 0.0516, 0.0772], ["O", 0.7153, 0.0206, 0.6545], ["Zr", 0.5018, 0.0624, 0.0156], ["Zr", 0.3211, 0.2904, 0.4782], ["O", 0.0411, 0.9413, 0.2418], ["O", 0.706, 0.556, 0.4975], ["O", 0.568, 0.8943, 0.0772], ["Hf", 0.4056, 0.9453, 0.413], ["O", 0.6842, 0.8048, 0.5848], ["O", 0.5745, 0.8927, 0.3369], ["O", 0.2629, 0.9925, 0.3074], ["O", 0.4015, 0.2072, 0.6488], ["Zr", 0.7085, 0.7265, 0.419], ["Zr", 0.1113, 0.0867, 0.3781], ["O", 0.5161, 0.3371, 0.4866], ["O", 0.5103, 0.4169, 0.1713], ["O", 0.9702, 0.832, 0.7134], ["O", 0.1496, 0.1286, 0.7792], ["O", 0.69, 0.6886, 0.0653], ["Zr", 0.8617, 0.3142, 0.381], ["O", 0.4921, 0.987, 0.5939], ["Zr", 0.9299, 0.1072, 0.0906], ["O", 0.1961, 0.3672, 0.6012], ["Zr", 0.515, 0.7416, 0.1606], ["O", 0.3858, 0.1243, 0.8648], ["O", 0.0394, 0.9209, 0.4907], ["O", 0.9736, 0.4181, 0.2833], ["O", 0.2719, 0.6649, 0.6904], ["O", 0.9745, 0.1858, 0.4697], ["Zr", 0.9032, 0.6148, 0.1181], ["Zr", 0.2231, 0.1735, 0.957], ["Zr", 0.8612, 0.9158, 0.5805], ["Zr", 0.6697, 0.3076, 0.1224], ["O", 0.451, 0.64, 0.0262], ["Zr", 0.7574, 0.8607, 0.998], ["O", 0.2541, 0.5707, 0.9084], ["O", 0.2901, 0.8869, 0.5483], ["O", 0.5185, 0.6941, 0.7934], ["O", 0.8164, 0.1973, 0.2207], ["O", 0.3488, 0.7719, 0.2609], ["Zr", 0.7759, 0.125, 0.7992], ["O", 0.1017, 0.0181, 0.0043], ["Zr", 0.8639, 0.5569, 0.6192], ["O", 0.2062, 0.2728, 0.3395]]}, "structure_after_r2scan": {"lattice_angstrom": [[10.816, 0.11, -0.069], [0.11, 10.802, 0.32], [-0.069, 0.32, 10.897]], "sites_fractional": [["O", 0.5147, 0.4625, 0.8766], ["Zr", 0.2127, 0.9092, 0.1357], ["O", 0.7136, 0.1581, 0.4329], ["O", 0.8256, 0.6955, 0.2847], ["Zr", 0.2326, 0.6171, 0.2978], ["Zr", 0.9051, 0.3812, 0.9147], ["O", 0.9195, 0.3919, 0.5427], ["Zr", 0.1092, 0.3509, 0.1658], ["O", 0.8016, 0.2184, 0.9846], ["O", 0.8839, 0.9936, 0.9232], ["Zr", 0.1409, 0.7794, 0.6059], ["O", 0.5659, 0.6429, 0.322], ["O", 0.3469, 0.4848, 0.3876], ["O", 0.2727, 0.2939, 0.0806], ["O", 0.552, 0.2452, 0.9764], ["Zr", 0.046, 0.9651, 0.8249], ["Zr", 0.358, 0.4582, 0.0171], ["Zr", 0.5796, 0.1672, 0.5596], ["O", 0.8871, 0.2663, 0.7631], ["Zr", 0.3384, 0.7382, 0.8547], ["O", 0.8959, 0.7221, 0.5146], ["O", 0.7272, 0.7759, 0.8485], ["O", 0.4248, 0.9086, 0.8129], ["Hf", 0.7051, 0.0378, 0.2942], ["O", 0.9129, 0.7482, 0.0343], ["O", 0.4341, 0.1413, 0.4194], ["O", 0.2019, 0.1323, 0.5454], ["O", 0.0511, 0.1687, 0.2177], ["O", 0.0568, 0.6616, 0.2273], ["O", 0.0423, 0.2547, 0.0009], ["O", 0.2446, 0.8093, 0.997], ["O", 0.7994, 0.9738, 0.148], ["Zr", 0.9829, 0.7891, 0.3443], ["O", 0.5827, 0.128, 0.1756], ["O", 0.0034, 0.4801, 0.0403], ["O", 0.946, 0.0638, 0.6908], ["O", 0.7949, 0.5253, 0.7956], ["O", 0.8189, 0.9123, 0.3943], ["O", 0.0592, 0.6086, 0.6475], ["Zr", 0.193, 0.4981, 0.7401], ["Zr", 0.0377, 0.2485, 0.6387], ["Zr", 0.3196, 0.0339, 0.6906], ["Hf", 0.5375, 0.4599, 0.3412], ["O", 0.2012, 0.8856, 0.7603], ["O", 0.2982, 0.3515, 0.8537], ["O", 0.6367, 0.2398, 0.7226], ["Zr", 0.6478, 0.5972, 0.8953], ["O", 0.7017, 0.3891, 0.2921], ["Zr", 0.5954, 0.8742, 0.7414], ["Zr", 0.4773, 0.2948, 0.8069], ["O", 0.149, 0.7143, 0.4303], ["O", 0.0367, 0.415, 0.7811], ["O", 0.76, 0.4543, 0.0307], ["O", 0.2362, 0.5017, 0.1585], ["O", 0.6418, 0.0044, 0.8906], ["O", 0.3297, 0.0436, 0.0746], ["O", 0.7206, 0.0236, 0.6609], ["Zr", 0.507, 0.0608, 0.0159], ["Zr", 0.317, 0.2984, 0.4776], ["O", 0.0443, 0.9325, 0.2307], ["O", 0.7215, 0.5596, 0.515], ["O", 0.5689, 0.887, 0.0873], ["Hf", 0.4119, 0.9617, 0.4212], ["O", 0.6922, 0.811, 0.5919], ["O", 0.5746, 0.8988, 0.3519], ["O", 0.2662, 0.9894, 0.3092], ["O", 0.4019, 0.2159, 0.6486], ["Zr", 0.7076, 0.7275, 0.4301], ["Zr", 0.1163, 0.0846, 0.3805], ["O", 0.5198, 0.3435, 0.487], ["O", 0.5037, 0.4204, 0.1631], ["O", 0.9779, 0.8305, 0.7147], ["O", 0.1531, 0.1295, 0.7812], ["O", 0.6866, 0.674, 0.0714], ["Zr", 0.8587, 0.3128, 0.3798], ["O", 0.4952, 0.9975, 0.6009], ["Zr", 0.9345, 0.099, 0.0921], ["O", 0.1932, 0.369, 0.6015], ["Zr", 0.5146, 0.7267, 0.1547], ["O", 0.3904, 0.1282, 0.8652], ["O", 0.041, 0.9244, 0.4865], ["O", 0.9603, 0.4196, 0.2702], ["O", 0.2801, 0.6661, 0.6892], ["O", 0.9739, 0.1816, 0.4684], ["Zr", 0.8904, 0.5958, 0.1358], ["Zr", 0.2243, 0.175, 0.9553], ["Zr", 0.8644, 0.9172, 0.5832], ["Zr", 0.6706, 0.3024, 0.1182], ["O", 0.4467, 0.6438, 0.0135], ["Zr", 0.76, 0.854, 0.0097], ["O", 0.2476, 0.5709, 0.9047], ["O", 0.2985, 0.8959, 0.5524], ["O", 0.5218, 0.6986, 0.7846], ["O", 0.8151, 0.195, 0.2216], ["O", 0.337, 0.7577, 0.2309], ["Zr", 0.7815, 0.1232, 0.8027], ["O", 0.1035, 0.023, 0.0046], ["Zr", 0.8784, 0.5504, 0.625], ["O", 0.1975, 0.2774, 0.3404]]}, "run_times": ["r²SCAN and HSE06 on the channel's crystal in our DFT code (8 atoms): 8 s on 16 vCPUs (Intel Xeon).", "melt, quench and vibrations of the glass with PET-MAD, 6 runs (99 atoms): 2,124 to 2,845 s each on 4 vCPUs (AMD EPYC).", "r²SCAN relaxation of the glass in our DFT code, 6 runs (99 atoms): 138 to 307 s each on 16 vCPUs (AMD EPYC).", "levels of the glass in our DFT code, once with HSE06 and twice with dielectric-dependent PBE0, 6 runs (99 atoms): 221 to 571 s each on 16 vCPUs (AMD EPYC, Intel Xeon).", "melt and quench of the insulator on the channel with PET-MAD, 10 runs (273 atoms): 1,238 to 2,720 s each on 16 vCPUs (AMD EPYC).", "r²SCAN relaxation of the stack in our DFT code, 10 runs (369 atoms): 180 to 491 s each on 16 vCPUs (AMD EPYC)."]}